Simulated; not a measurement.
{"formula": "Cs2Li2HfS4", "space_group": "C2/m", "property": "effective masses", "method": {"name": "r²SCAN without spin–orbit coupling or phonons, as the bare bands' conductivity masses, averaged over each edge's carriers at 300 K", "program": "The DFT code and BoltzTraP2 26.3.1", "known_error": "In our tests against HSE06 with spin–orbit coupling, r²SCAN's mean masses were 8% off for the electrons of 12 semiconductors and 13% off for the holes of nine, which were mostly too light."}, "notes": ["A carrier's mass is the harmonic mean over directions.", "The distance to the next band is the least at one k-point, among the states within 0.1 eV of the edge.", "Values are capped at 50 mₑ. A heavier mass is only rough, and the interpolation's noise can make it far too light.", "Coordinates of k are in the reciprocal axes of the conventional cell.", "The remaining notes are on the crystal's structure and ground state.", "The gap in r²SCAN is typically 20 to 30% too narrow, by our tests."], "structure": {"cell": {"a": 14.686, "b": 3.948, "c": 7.915, "beta": 108.16}, "sites": [["Cs", "4i", 0.1399, 0, 0.5615], ["Li", "4i", 0.3212, 0, 0.0189], ["Hf", "2a", 0, 0, 0], ["S", "4i", 0.1817, 0, 0.1442], ["S", "4i", 0.4841, 0, 0.2076]], "relaxed_in": "r²SCAN", "starting_structure": "a calculated one from the Alexandria database"}, "values": {"electron_mass_mₑ": 0.59, "electron_masses_by_direction_mₑ": {"along b": 0.25, "along c": 0.93, "normal to the bc plane": "over 50"}, "electron_density_of_states_mass_mₑ": 1.8, "effective_density_of_conduction_states_at_300_K_per_cm3": 6.2e+19, "conduction_bottom_at": "zone-boundary point k = (1, 0, 0)", "distance_to_the_next_conduction_band_eV": 1.45, "hole_mass_mₑ": 1.1, "hole_masses_by_direction_mₑ": {"along b": 0.52, "along a": 1.3, "normal to the ab plane": 9.1}, "hole_density_of_states_mass_mₑ": 2.5, "effective_density_of_valence_states_at_300_K_per_cm3": 9.8e+19, "valence_top_at": "Γ", "distance_to_the_next_valence_band_eV": 0.04}, "ground_state": {"method": "r²SCAN", "program": "dft", "energy_above_hull_meV_per_atom": 34, "magnetic_order": "none"}, "notes_on_the_results": {"notes": ["The conduction band comes within 0.02 eV of its bottom at Γ too.", "Electrons, whose edge lies at the zone-boundary point k = (1, 0, 0): 0.25 mₑ along b, 0.93 along c and 340 normal to the bc plane, with a harmonic mean of 0.59. Their band comes within 0.02 eV of that edge at Γ, where the gap counts as direct. Their density-of-states mass, with all bands and valleys, is 1.82 mₑ. At the edge's own wavevector, the next band lies 1.75 eV higher. Among the states within 0.1 eV of the edge, that vertical distance falls to about 1.45 eV."]}, "run_times": {"this_property": ["r²SCAN single point with band energies (9 atoms, 48 k-points, bands at 86 k-points): 22 s on 4 vCPUs (Intel Xeon).", "r²SCAN single point with band energies, 4 runs (9 atoms, 48 k-points): from 9 s (bands at 289 k-points) to 14 s (bands at 320 k-points) on 16 vCPUs (Intel Xeon), summing to 47 s.", "BoltzTraP2, band interpolation and Boltzmann transport (9 atoms, 4 bands, 593 irreducible k-points): 9 s on 4 vCPUs (Intel Xeon).", "Together these used 15 vCPU-minutes."]}}